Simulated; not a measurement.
{"molecule": "W(CO)5", "what": "The cross section and rate for the ionisation of pentacarbonyltungsten by electrons, with its polarisability, in the gas", "formula": "C5O5W", "ligands": {"CO": "carbonyl"}, "about": "Each species is calculated as one molecule in vacuum, in its lowest form found. Molecules are chosen to fill series, and some have never been made.", "series": ["The ions of M(CO)5, in the gas", "The ions of W(CO)4L (L neutral), in the gas", "The ions of W(CO)ₙ, in the gas"], "method": {"structure": "The lowest form found of the neutral, a singlet, from starts that the learned potential OrbMol-v2 proposed. It was relaxed in ωB97X-D3(BJ), in PySCF.", "cross_section": "The binary-encounter-Bethe (BEB) model of Kim and Rudd (Phys. Rev. A 50, 3954), a formula with no fitted constant, on the binding and kinetic energies of Hartree–Fock orbitals from PySCF 2.15.1. Those are in def2-TZVP. The level with the largest share (100%) of the orbital that ωB97X-D3(BJ)'s ion lacks is moved to ωB97M-V's vertical ionisation energy, as is any that lies above that, and the others keep Hartree–Fock's energies, which are often too deep. The rates depend strongly on those levels, so they're rougher than the peak. It's the total over all the ions that a collision gives, but leaves out excitation followed by autoionisation. Orbitals of like energies are listed together. Atoms beyond Ne have that basis uncontracted, and SBKJC core potentials, after Huo and Kim (Chem. Phys. Lett. 319, 576). Ionisation from those cores is left out.", "on_G₀W₀'s_levels": "The same sum, on ωB97X-D3(BJ)'s orbitals in that basis, with their binding energies from PySCF's G₀W₀ (density-fitted, by analytic continuation), and with no level moved. Each estimates a band of the photoelectron spectrum, without spin–orbit coupling, though beyond about 20 eV a real band often breaks up into satellites. Levels that DFT puts deeper than 40 eV only keep DFT's energies, and are marked so. A level's make-up is Löwdin's, in the free atoms' orbitals.", "dipole_and_polarisability": "ωB97M-V without its VV10 term, in PySCF, with all electrons in x2c-TZVPPall and diffuse functions. The polarisability is the electronic part alone, from the dipole in small static fields."}, "checks_against_measurements": ["On 1 measured peak cross section of a transition metal's compound, BEB on Hartree–Fock's levels is off by 0.30 Å² (2.0%), but that is too few to judge. BEB on G₀W₀'s levels is off by 9.7%.", "The rates, and the cross sections away from the peak, aren't checked.", "On 23 measured first photoelectron bands of transition metals' compounds (mostly closed shells), G₀W₀ is off by a mean of 0.25 eV (2.6%) and at most 0.7 eV, which passes the limit of 5% that was set beforehand. Their deeper levels aren't checked.", "On 16 measured polarisabilities (of hydrides, halides, three metallocenes and OsO4), ωB97M-V is off by a mean of 0.31 Å³ (3.6%), which passes the limit of 6% that was set beforehand, as do its trends. It had no case like this one, so this counts as unchecked."], "doubts": ["Some of these results are doubtful; see the notes after them."], "vertical_ionisation_energy_eV": {"ωB97M-V": 8.08, "PBE0-D3(BJ)": 8.42, "r²SCAN-D4": 8.53, "B2GP-PLYP-D3(BJ)": 8.45}, "Hartree–Fock_orbitals_[binding_eV,kinetic_eV,electrons]": [[8.7, 40.1, 6, "moved to the ionisation energy"], [16.2, 52.8, 4], [16.9, 52.0, 6], [17.6, 53.0, 8], [17.9, 49.8, 10], [19.4, 52.4, 2], [21.3, 67.2, 2], [22.1, 69.9, 6], [22.9, 56.7, 2], [40.1, 76.9, 2], [41.3, 77.7, 8], [52.9, 48.7, 6], [92.8, 36.3, 2], [309.8, 436.2, 10], [562.0, 794.4, 10]], "BEB_cross_section_Å²": {"10 eV": 1.11, "12 eV": 2.22, "15 eV": 3.56, "20 eV": 6.09, "30 eV": 11.6, "50 eV": 16.6, "70 eV": 18.2, "100 eV": 18.4, "200 eV": 15.5, "500 eV": 9.55, "1000 eV": 5.92}, "its_peak": {"eV": 86, "Å²": 18.5}, "BEB_rate_coefficient_for_Maxwellian_electrons_m³_per_s": {"kT = 2 eV": {"value": 1.1e-15, "with_the_methods'_highest_and_lowest_ionisation_energies": [8.2e-16, 1.1e-15]}, "kT = 3 eV": {"value": 5.9e-15, "with_the_methods'_highest_and_lowest_ionisation_energies": [4.7e-15, 5.9e-15]}, "kT = 5 eV": {"value": 2.8e-14, "with_the_methods'_highest_and_lowest_ionisation_energies": [2.4e-14, 2.8e-14]}, "kT = 10 eV": {"value": 1.2e-13, "with_the_methods'_highest_and_lowest_ionisation_energies": [1.2e-13, 1.2e-13]}}, "on_G₀W₀'s_levels": {"G₀W₀_levels_[binding_eV,kinetic_eV,electrons,make-up]": [[8.1, 43.7, 4, "63% W 5d, 24% O 2p"], [8.3, 43.1, 2, "60% W 5d, 25% O 2p"], [14.0, 53.2, 4, "36% C 2s, 30% O 2p"], [14.7, 54.0, 2, "32% O 2p, 21% C 2p"], [15.0, 53.2, 4, "62% O 2p, 31% C 2p"], [15.8, 53.6, 12, "60% O 2p, 28% C 2p"], [16.0, 49.9, 6, "59% O 2p, 33% C 2p"], [16.6, 56.7, 2, "48% O 2p"], [18.2, 66.7, 2, "45% O 2p, 22% C 2s"], [18.9, 69.8, 6, "53% O 2p, 20% O 2s"], [19.4, 53.0, 2, "30% C 2s, 24% O 2p"], [33.7, 78.0, 2, "57% O 2s"], [34.8, 78.9, 8, "57% O 2s"], [47.9, 49.1, 6, "96% W 5p", "DFT's"], [83.4, 37.0, 2, "93% W 5s", "DFT's"], [283.1, 435.4, 10, "99% C 1s", "DFT's"], [525.3, 793.7, 10, "100% O 1s", "DFT's"]], "BEB_cross_section_Å²": {"10 eV": 0.959, "12 eV": 1.98, "15 eV": 3.33, "20 eV": 7.2, "30 eV": 13.6, "50 eV": 19.3, "70 eV": 21.0, "100 eV": 21.1, "200 eV": 17.6, "500 eV": 10.8, "1000 eV": 6.65}, "its_peak": {"eV": 84, "Å²": 21.2}, "BEB_rate_coefficient_for_Maxwellian_electrons_m³_per_s": {"kT = 2 eV": 1e-15, "kT = 3 eV": 5.8e-15, "kT = 5 eV": 3e-14, "kT = 10 eV": 1.4e-13}, "agreement": "Its first level, at 8.13 eV, is 1% below ωB97M-V's vertical ionisation energy without its spin–orbit shift. Its peak is 15% above that on Hartree–Fock's levels, and its rate at kT = 3 eV is 2% below theirs."}, "in_ωB97M-V": {"dipole_moment_D": 2.95, "mean_polarisability_Å³": 19.6}, "atoms_in_ωB97X-D3(BJ)_Å": "W 0.000 0.000 0.000; C 0.954 -1.104 -1.453; O 1.536 -1.702 -2.228; C -0.897 1.115 1.482; O -1.339 1.738 2.326; C 1.715 0.279 0.869; O 2.731 0.443 1.384; C -0.249 -1.704 1.129; O -0.327 -2.635 1.781; C 0.322 1.713 -1.097; O 0.560 2.665 -1.675", "notes_on_the_results": {"doubts": ["ωB97M-V lies 0.34 eV outside the other functionals' range for the vertical ionisation energy, so the main value is unsure. In smaller compounds of transition metals where it did so, CCSD(T) usually lay towards the others."]}, "run_times": ["ωB97X-D3(BJ) relaxations of a neutral species, with its vibrations, and its single points in four functionals and with spin–orbit coupling, and its ions at that structure, its Hartree–Fock orbitals and its dipole in small fields, in PySCF (11 atoms): 2,077 s on 16 vCPUs (AMD EPYC).", "ωB97X-D3(BJ) single points of a neutral and its cation, with the neutral's Hartree–Fock orbitals and G0W0 levels, in PySCF (11 atoms): 188 s on 16 vCPUs (Intel Xeon)."]}